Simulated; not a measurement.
{"material": "amorphous SnO₂ on GaN", "family": "amorphous insulators on GaN and silicon carbide", "design": {"channel": "GaN", "host": "Sn", "guest": null, "share": 0.5, "nitrogen": 0}, "what": "one periodic stack of amorphous SnO₂ and GaN(0001), with two interfaces", "formula": "Ga120Sn38H18N120O85", "method": "Quenched from the melt with the learned potential PET-MAD, and partly relaxed in r²SCAN with the channel's inner planes held. The barriers use this stack's line-up, HSE06 edges for the channel, and dielectric-dependent PBE0 edges for the vibrating glass. The channel is two mirrored halves, whose backs are capped with hydrogen and face each other across a gap.", "check_against_measurements": {"summary": "Barriers for holes were compared with 18 photoemission values from three groups, mostly of simple oxides on GaN. A change of insulator within one group's values was 0.63 eV off, against 1.03 eV for predicting no change, but among the metal oxides alone it was hardly better than predicting no change. Barriers for electrons failed the same check (1.6 eV off, no better than no change), and oxynitrides, the interface's own dipole and the other properties are unchecked.", "properties": {"barrier for holes": {"bar": "missed, with an error in a change of 0.63 eV, where 0.5 was allowed and predicting no change gives 1.03", "least_change_taken_as_resolved": "0.65 eV"}}, "failed": {"barrier for electrons": "an error in a change of 1.63 eV, against a bar of 0.50 and 1.60 for predicting no change"}}, "known_limit": "Against 12 measured cases on GaN and SiC, ten of this method's conduction edges were within about 0.8 eV, as often high as low. MgO's was about 3 eV too low, and that of an oxide of Al and Ti 1.5 eV too high. So a change in the barrier for electrons between insulators was no better than predicting none.", "caveats": ["By our own rule, a cell is partly crystallised if its cations' strongest Bragg peak is over half a perfect crystal's. Glassy ones have 0.15 to 0.4 of it, and some lie between.", "The hybrid's gaps of these glasses can miss those of real films by about 2 eV either way. Silica's is 9.9 eV against a measured 8.9 (Afanas'ev and Stesmans, 2000), and MgO's barriers on GaN are 2.3 eV for holes and 0.1 for electrons, against a measured 1.2 and 2.8 (Supardan and colleagues, 2019)."], "quench_ps": 13.8, "partly_crystallised": false, "strongest_bragg_peak_of_the_cations": 0.3, "barriers_ev": {"electrons": -0.819, "holes": 0.553}, "r2scan_gap_at_one_k_point_ev": 1.691, "largest_force_left_ev_angstrom": 0.089, "structure_from_learned_potential": {"lattice_angstrom": [[9.567, 5.524, 0.0], [-9.567, 5.524, 0.0], [0.0, 0.0, 46.803]], "sites_fractional": [["Ga", 0.9995, 0.4951, 0.5995], ["Ga", 0.1674, 0.831, 0.5996], ["Ga", 0.0034, 0.999, 0.5981], ["Ga", 0.1659, 0.329, 0.5998], ["Ga", 0.3342, 0.6646, 0.5988], ["Ga", 0.3335, 0.165, 0.5978], ["Ga", 0.4998, 0.4951, 0.599], ["Ga", 0.6659, 0.8304, 0.5997], ["Ga", 0.4989, 0.9972, 0.599], ["Ga", 0.6679, 0.3318, 0.5976], ["Ga", 0.8358, 0.6637, 0.5986], ["Ga", 0.8325, 0.1616, 0.6013], ["N", 0.166, 0.663, 0.5862], ["N", 0.3314, 0.9974, 0.5852], ["N", 0.1674, 0.166, 0.5847], ["N", 0.3326, 0.4966, 0.5861], ["N", 0.5009, 0.8306, 0.5851], ["N", 0.5006, 0.3313, 0.5847], ["N", 0.6673, 0.6637, 0.5862], ["N", 0.8332, 0.9964, 0.5863], ["N", 0.6684, 0.164, 0.5861], ["N", 0.8359, 0.4979, 0.5849], ["N", 0.0018, 0.8312, 0.5853], ["N", 0.9986, 0.3282, 0.5862], ["Ga", 0.1664, 0.6661, 0.5443], ["Ga", 0.333, 0.9995, 0.5439], ["Ga", 0.1669, 0.1669, 0.5436], ["Ga", 0.333, 0.4992, 0.5442], ["Ga", 0.5003, 0.8331, 0.5439], ["Ga", 0.5001, 0.3332, 0.5435], ["Ga", 0.6668, 0.6664, 0.5443], ["Ga", 0.8331, 0.9997, 0.5444], ["Ga", 0.6674, 0.166, 0.5443], ["Ga", 0.834, 0.4998, 0.5437], ["Ga", 0.0006, 0.833, 0.5439], ["Ga", 0.9996, 0.3323, 0.5445], ["N", 0.0, 0.5, 0.5303], ["N", 0.1667, 0.8333, 0.5303], ["N", 0.0, 0.0, 0.5303], ["N", 0.1667, 0.3333, 0.5303], ["N", 0.3333, 0.6667, 0.5303], ["N", 0.3333, 0.1667, 0.5303], ["N", 0.5, 0.5, 0.5303], ["N", 0.6667, 0.8333, 0.5303], ["N", 0.5, 0.0, 0.5303], ["N", 0.6667, 0.3333, 0.5303], ["N", 0.8333, 0.6667, 0.5303], ["N", 0.8333, 0.1667, 0.5303], ["Ga", 0.0, 0.5, 0.4885], ["Ga", 0.1667, 0.8333, 0.4885], ["Ga", 0.0, 0.0, 0.4885], ["Ga", 0.1667, 0.3333, 0.4885], ["Ga", 0.3333, 0.6667, 0.4885], ["Ga", 0.3333, 0.1667, 0.4885], ["Ga", 0.5, 0.5, 0.4885], ["Ga", 0.6667, 0.8333, 0.4885], ["Ga", 0.5, 0.0, 0.4885], ["Ga", 0.6667, 0.3333, 0.4885], ["Ga", 0.8333, 0.6667, 0.4885], ["Ga", 0.8333, 0.1667, 0.4885], ["N", 0.1667, 0.6667, 0.4748], ["N", 0.3333, 1.0, 0.4748], ["N", 0.1667, 0.1667, 0.4748], ["N", 0.3333, 0.5, 0.4748], ["N", 0.5, 0.8333, 0.4748], ["N", 0.5, 0.3333, 0.4748], ["N", 0.6667, 0.6667, 0.4748], ["N", 0.8333, 1.0, 0.4748], ["N", 0.6667, 0.1667, 0.4748], ["N", 0.8333, 0.5, 0.4748], ["N", 0.0, 0.8333, 0.4748], ["N", 1.0, 0.3333, 0.4748], ["Ga", 0.1667, 0.6667, 0.433], ["Ga", 0.3333, 1.0, 0.433], ["Ga", 0.1667, 0.1667, 0.433], ["Ga", 0.3333, 0.5, 0.433], ["Ga", 0.5, 0.8333, 0.433], ["Ga", 0.5, 0.3333, 0.433], ["Ga", 0.6667, 0.6667, 0.433], ["Ga", 0.8333, 1.0, 0.433], ["Ga", 0.6667, 0.1667, 0.433], ["Ga", 0.8333, 0.5, 0.433], ["Ga", 0.0, 0.8333, 0.433], ["Ga", 1.0, 0.3333, 0.433], ["N", 0.0, 0.5, 0.4193], ["N", 0.1667, 0.8333, 0.4193], ["N", 0.0, 0.0, 0.4193], ["N", 0.1667, 0.3333, 0.4193], ["N", 0.3333, 0.6667, 0.4193], ["N", 0.3333, 0.1667, 0.4193], ["N", 0.5, 0.5, 0.4193], ["N", 0.6667, 0.8333, 0.4193], ["N", 0.5, 0.0, 0.4193], ["N", 0.6667, 0.3333, 0.4193], ["N", 0.8333, 0.6667, 0.4193], ["N", 0.8333, 0.1667, 0.4193], ["Ga", 0.0, 0.5, 0.3775], ["Ga", 0.1667, 0.8333, 0.3775], ["Ga", 0.0, 0.0, 0.3775], ["Ga", 0.1667, 0.3333, 0.3775], ["Ga", 0.3333, 0.6667, 0.3775], ["Ga", 0.3333, 0.1667, 0.3775], ["Ga", 0.5, 0.5, 0.3775], ["Ga", 0.6667, 0.8333, 0.3775], ["Ga", 0.5, 0.0, 0.3775], ["Ga", 0.6667, 0.3333, 0.3775], ["Ga", 0.8333, 0.6667, 0.3775], ["Ga", 0.8333, 0.1667, 0.3775], ["N", 0.1667, 0.6667, 0.3638], ["N", 0.3333, 1.0, 0.3638], ["N", 0.1667, 0.1667, 0.3638], ["N", 0.3333, 0.5, 0.3638], ["N", 0.5, 0.8333, 0.3638], ["N", 0.5, 0.3333, 0.3638], ["N", 0.6667, 0.6667, 0.3638], ["N", 0.8333, 1.0, 0.3638], ["N", 0.6667, 0.1667, 0.3638], ["N", 0.8333, 0.5, 0.3638], ["N", 0.0, 0.8333, 0.3638], ["N", 1.0, 0.3333, 0.3638], ["H", 0.3333, 1.0, 0.342], ["H", 0.1667, 0.1667, 0.342], ["H", 0.3333, 0.5, 0.342], ["H", 0.5, 0.8333, 0.342], ["H", 0.6667, 0.6667, 0.342], ["H", 0.6667, 0.1667, 0.342], ["H", 0.8333, 0.5, 0.342], ["H", 0.0, 0.8333, 0.342], ["H", 1.0, 0.3333, 0.342], ["Ga", 0.998, 0.5001, 0.0009], ["Ga", 0.1675, 0.8308, 0.0016], ["Ga", 0.9977, 0.996, 0.9999], ["Ga", 0.1652, 0.3325, 0.0009], ["Ga", 0.3295, 0.6633, 0.9986], ["Ga", 0.3282, 0.1663, 0.0007], ["Ga", 0.4955, 0.4987, 0.9991], ["Ga", 0.6658, 0.8316, 0.9994], ["Ga", 0.5002, 0.9991, 0.001], ["Ga", 0.6556, 0.3271, 0.9957], ["Ga", 0.8287, 0.6627, 0.0001], ["Ga", 0.8331, 0.1658, 0.001], ["N", 0.1676, 0.665, 0.015], ["N", 0.334, 0.0003, 0.0139], ["N", 0.1597, 0.1638, 0.0143], ["N", 0.3295, 0.4989, 0.0137], ["N", 0.4981, 0.8299, 0.0131], ["N", 0.4966, 0.3331, 0.0134], ["N", 0.6643, 0.6655, 0.0133], ["N", 0.8316, 0.9977, 0.0141], ["N", 0.666, 0.167, 0.0129], ["N", 0.8234, 0.4933, 0.0127], ["N", 0.9982, 0.8303, 0.0135], ["N", 0.9983, 0.332, 0.0139], ["Ga", 0.1673, 0.6662, 0.0558], ["Ga", 0.3337, 0.0002, 0.0555], ["Ga", 0.1656, 0.1661, 0.0556], ["Ga", 0.3332, 0.5003, 0.0552], ["Ga", 0.4996, 0.8321, 0.055], ["Ga", 0.5005, 0.3338, 0.0548], ["Ga", 0.6664, 0.6665, 0.055], ["Ga", 0.833, 0.9996, 0.0553], ["Ga", 0.6667, 0.1677, 0.0549], ["Ga", 0.8309, 0.4982, 0.0545], ["Ga", 0.9996, 0.833, 0.0553], ["Ga", 0.0001, 0.3333, 0.0555], ["N", 0.0, 0.5, 0.0692], ["N", 0.1667, 0.8333, 0.0692], ["N", 0.0, 0.0, 0.0692], ["N", 0.1667, 0.3333, 0.0692], ["N", 0.3333, 0.6667, 0.0692], ["N", 0.3333, 0.1667, 0.0692], ["N", 0.5, 0.5, 0.0692], ["N", 0.6667, 0.8333, 0.0692], ["N", 0.5, 0.0, 0.0692], ["N", 0.6667, 0.3333, 0.0692], ["N", 0.8333, 0.6667, 0.0692], ["N", 0.8333, 0.1667, 0.0692], ["Ga", 0.0, 0.5, 0.111], ["Ga", 0.1667, 0.8333, 0.111], ["Ga", 0.0, 0.0, 0.111], ["Ga", 0.1667, 0.3333, 0.111], ["Ga", 0.3333, 0.6667, 0.111], ["Ga", 0.3333, 0.1667, 0.111], ["Ga", 0.5, 0.5, 0.111], ["Ga", 0.6667, 0.8333, 0.111], ["Ga", 0.5, 0.0, 0.111], ["Ga", 0.6667, 0.3333, 0.111], ["Ga", 0.8333, 0.6667, 0.111], ["Ga", 0.8333, 0.1667, 0.111], ["N", 0.1667, 0.6667, 0.1247], ["N", 0.3333, 1.0, 0.1247], ["N", 0.1667, 0.1667, 0.1247], ["N", 0.3333, 0.5, 0.1247], ["N", 0.5, 0.8333, 0.1247], ["N", 0.5, 0.3333, 0.1247], ["N", 0.6667, 0.6667, 0.1247], ["N", 0.8333, 1.0, 0.1247], ["N", 0.6667, 0.1667, 0.1247], ["N", 0.8333, 0.5, 0.1247], ["N", 0.0, 0.8333, 0.1247], ["N", 1.0, 0.3333, 0.1247], ["Ga", 0.1667, 0.6667, 0.1665], ["Ga", 0.3333, 1.0, 0.1665], ["Ga", 0.1667, 0.1667, 0.1665], ["Ga", 0.3333, 0.5, 0.1665], ["Ga", 0.5, 0.8333, 0.1665], ["Ga", 0.5, 0.3333, 0.1665], ["Ga", 0.6667, 0.6667, 0.1665], ["Ga", 0.8333, 1.0, 0.1665], ["Ga", 0.6667, 0.1667, 0.1665], ["Ga", 0.8333, 0.5, 0.1665], ["Ga", 0.0, 0.8333, 0.1665], ["Ga", 1.0, 0.3333, 0.1665], ["N", 0.0, 0.5, 0.1801], ["N", 0.1667, 0.8333, 0.1801], ["N", 0.0, 0.0, 0.1801], ["N", 0.1667, 0.3333, 0.1801], ["N", 0.3333, 0.6667, 0.1801], ["N", 0.3333, 0.1667, 0.1801], ["N", 0.5, 0.5, 0.1801], ["N", 0.6667, 0.8333, 0.1801], ["N", 0.5, 0.0, 0.1801], ["N", 0.6667, 0.3333, 0.1801], ["N", 0.8333, 0.6667, 0.1801], ["N", 0.8333, 0.1667, 0.1801], ["Ga", 0.0, 0.5, 0.222], ["Ga", 0.1667, 0.8333, 0.222], ["Ga", 0.0, 0.0, 0.222], ["Ga", 0.1667, 0.3333, 0.222], ["Ga", 0.3333, 0.6667, 0.222], ["Ga", 0.3333, 0.1667, 0.222], ["Ga", 0.5, 0.5, 0.222], ["Ga", 0.6667, 0.8333, 0.222], ["Ga", 0.5, 0.0, 0.222], ["Ga", 0.6667, 0.3333, 0.222], ["Ga", 0.8333, 0.6667, 0.222], ["Ga", 0.8333, 0.1667, 0.222], ["N", 0.1667, 0.6667, 0.2356], ["N", 0.3333, 1.0, 0.2356], ["N", 0.1667, 0.1667, 0.2356], ["N", 0.3333, 0.5, 0.2356], ["N", 0.5, 0.8333, 0.2356], ["N", 0.5, 0.3333, 0.2356], ["N", 0.6667, 0.6667, 0.2356], ["N", 0.8333, 1.0, 0.2356], ["N", 0.6667, 0.1667, 0.2356], ["N", 0.8333, 0.5, 0.2356], ["N", 0.0, 0.8333, 0.2356], ["N", 1.0, 0.3333, 0.2356], ["H", 0.3333, 1.0, 0.2574], ["H", 0.1667, 0.1667, 0.2574], ["H", 0.3333, 0.5, 0.2574], ["H", 0.5, 0.8333, 0.2574], ["H", 0.6667, 0.6667, 0.2574], ["H", 0.6667, 0.1667, 0.2574], ["H", 0.8333, 0.5, 0.2574], ["H", 0.0, 0.8333, 0.2574], ["H", 1.0, 0.3333, 0.2574], ["O", 0.6627, 0.4632, 0.6855], ["O", 0.8579, 0.0982, 0.7857], ["Sn", 0.0882, 0.5283, 0.8868], ["Sn", 0.5162, 0.6657, 0.774], ["O", 0.9863, 0.992, 0.9596], ["O", 0.4868, 0.9942, 0.6371], ["O", 0.1634, 0.3352, 0.9599], ["O", 0.433, 0.28, 0.8434], ["O", 0.9802, 0.6618, 0.6869], ["Sn", 0.7265, 0.9716, 0.8178], ["O", 0.3256, 0.8871, 0.7007], ["O", 0.6344, 0.8625, 0.7527], ["O", 0.8964, 0.3393, 0.8694], ["O", 0.3358, 0.2645, 0.6906], ["O", 0.5084, 0.8609, 0.9128], ["Sn", 0.6728, 0.0065, 0.9372], ["O", 0.9257, 0.4978, 0.9122], ["O", 0.6483, 0.5848, 0.7733], ["Sn", 0.3616, 0.8949, 0.8245], ["O", 0.9847, 0.8022, 0.9137], ["Sn", 0.3388, 0.835, 0.9372], ["O", 0.3448, 0.6724, 0.6384], ["Sn", 0.1632, 0.8811, 0.8848], ["O", 0.1581, 0.1617, 0.7953], ["O", 0.7127, 0.4835, 0.8751], ["O", 0.4724, 0.5554, 0.698], ["Sn", 0.8099, 0.987, 0.6678], ["O", 0.0447, 0.2527, 0.9028], ["O", 0.2686, 0.5359, 0.9011], ["O", 0.8415, 0.1492, 0.641], ["O", 0.6645, 0.7729, 0.8073], ["O", 0.5406, 0.2433, 0.8983], ["O", 0.3399, 0.9471, 0.8629], ["Sn", 0.4975, 0.6514, 0.6612], ["O", 0.4891, 0.56, 0.8631], ["Sn", 0.9736, 0.4052, 0.7538], ["O", 0.1695, 0.821, 0.6398], ["Sn", 0.6799, 0.2494, 0.7179], ["Sn", 0.0012, 0.661, 0.9406], ["O", 0.1786, 0.4709, 0.688], ["Sn", 0.3338, 0.4842, 0.9363], ["O", 0.0643, 0.6814, 0.8627], ["Sn", 0.833, 0.4959, 0.6624], ["O", 0.0243, 0.9978, 0.6372], ["O", 0.8282, 0.2149, 0.7382], ["O", 0.0023, 0.5125, 0.9632], ["Sn", 0.3281, 0.532, 0.8386], ["O", 0.8701, 0.6645, 0.6372], ["Sn", 0.8209, 0.7063, 0.7953], ["O", 0.6607, 0.8226, 0.6397], ["O", 0.2509, 0.0149, 0.7479], ["O", 0.6878, 0.8522, 0.9598], ["Sn", 0.0458, 0.5958, 0.8223], ["O", 0.9508, 0.8996, 0.8068], ["O", 0.7062, 0.9445, 0.8622], ["Sn", 0.5089, 0.3969, 0.8773], ["Sn", 0.0089, 0.1635, 0.9403], ["Sn", 0.4988, 0.8752, 0.7226], ["O", 0.9996, 0.158, 0.6838], ["Sn", 0.0993, 0.9755, 0.7745], ["O", 0.1741, 0.7184, 0.9113], ["Sn", 0.0077, 0.3328, 0.6664], ["O", 0.316, 0.9933, 0.9189], ["O", 0.8414, 0.3426, 0.686], ["O", 0.7296, 0.1546, 0.9062], ["O", 0.3853, 0.3495, 0.9133], ["O", 0.4893, 0.5166, 0.9608], ["Sn", 0.3548, 0.0869, 0.7135], ["Sn", 0.8194, 0.8136, 0.9325], ["Sn", 0.3469, 0.8446, 0.6604], ["O", 0.9098, 0.1308, 0.8373], ["O", 0.5294, 0.061, 0.734], ["Sn", 0.2411, 0.1392, 0.8344], ["O", 0.3339, 0.6633, 0.9582], ["O", 0.719, 0.9964, 0.7043], ["O", 0.1678, 0.9979, 0.684], ["O", 0.481, 0.7992, 0.6825], ["O", 0.6677, 0.3589, 0.6362], ["Sn", 0.0088, 0.8316, 0.6639], ["O", 0.1283, 0.0278, 0.868], ["O", 0.5294, 0.2941, 0.732], ["O", 0.4221, 0.4771, 0.7485], ["O", 0.8522, 0.8455, 0.6805], ["O", 0.3813, 0.689, 0.7424], ["O", 0.6122, 0.2903, 0.9575], ["O", 0.0843, 0.5936, 0.7373], ["O", 0.292, 0.1637, 0.9631], ["Sn", 0.8711, 0.1407, 0.8788], ["O", 0.3532, 0.5544, 0.7979], ["Sn", 0.1695, 0.1619, 0.6641], ["O", 0.985, 0.7598, 0.7659], ["Sn", 0.281, 0.4938, 0.7241], ["O", 0.1483, 0.3094, 0.6392], ["O", 0.2012, 0.3166, 0.8372], ["Sn", 0.5916, 0.4972, 0.7278], ["O", 0.9842, 0.0005, 0.7428], ["O", 0.8404, 0.1576, 0.9608], ["O", 0.4141, 0.7399, 0.8504], ["O", 0.7737, 0.6669, 0.7239], ["O", 0.3355, 0.1915, 0.6367], ["Sn", 0.5549, 0.7639, 0.8803], ["Sn", 0.5006, 0.3188, 0.6625], ["O", 0.5213, 0.1686, 0.6843], ["Sn", 0.4315, 0.2004, 0.9344], ["O", 0.8396, 0.6773, 0.9598], ["Sn", 0.7502, 0.3463, 0.8943], ["O", 0.9788, 0.4661, 0.6391], ["O", 0.8088, 0.4359, 0.7412], ["O", 0.2219, 0.7269, 0.804], ["O", 0.6571, 0.7045, 0.9065], ["O", 0.5061, 0.9875, 0.9607], ["O", 0.8407, 0.9986, 0.9151], ["O", 0.9985, 0.4052, 0.7971], ["O", 0.1371, 0.5059, 0.8463], ["O", 0.123, 0.3562, 0.7491], ["Sn", 0.9392, 0.6468, 0.7303], ["O", 0.1746, 0.814, 0.9628], ["Sn", 0.0463, 0.2522, 0.8062], ["Sn", 0.8285, 0.0311, 0.7433], ["O", 0.5543, 0.9805, 0.8092], ["O", 0.8623, 0.5656, 0.8118], ["O", 0.4951, 0.4924, 0.639], ["O", 0.2554, 0.9974, 0.809]]}, "structure_after_r2scan": {"lattice_angstrom": [[9.567, 5.524, 0.0], [-9.567, 5.524, 0.0], [0.0, 0.0, 46.803]], "sites_fractional": [["Ga", 0.0015, 0.4964, 0.5996], ["Ga", 0.1693, 0.832, 0.5999], ["Ga", 0.0055, 0.0003, 0.5982], ["Ga", 0.1677, 0.3305, 0.5999], ["Ga", 0.3361, 0.6656, 0.599], ["Ga", 0.3355, 0.1664, 0.598], ["Ga", 0.5019, 0.4965, 0.5991], ["Ga", 0.6681, 0.8321, 0.5997], ["Ga", 0.5009, 0.9986, 0.5994], ["Ga", 0.6701, 0.3333, 0.5979], ["Ga", 0.8378, 0.6653, 0.5988], ["Ga", 0.8347, 0.1631, 0.6014], ["N", 0.168, 0.6643, 0.5864], ["N", 0.3333, 0.9986, 0.5855], ["N", 0.1693, 0.1674, 0.5849], ["N", 0.3346, 0.4977, 0.5862], ["N", 0.5027, 0.8319, 0.5853], ["N", 0.5028, 0.3327, 0.5849], ["N", 0.6694, 0.6652, 0.5864], ["N", 0.8354, 0.998, 0.5865], ["N", 0.6703, 0.1653, 0.5864], ["N", 0.8379, 0.4995, 0.5851], ["N", 0.0039, 0.8326, 0.5855], ["N", 0.0004, 0.3295, 0.5863], ["Ga", 0.1666, 0.6663, 0.5443], ["Ga", 0.3331, 0.9996, 0.544], ["Ga", 0.167, 0.1672, 0.5437], ["Ga", 0.3332, 0.4995, 0.5443], ["Ga", 0.5005, 0.8333, 0.544], ["Ga", 0.5003, 0.3334, 0.5436], ["Ga", 0.6671, 0.6667, 0.5443], ["Ga", 0.8333, 1.0, 0.5444], ["Ga", 0.6674, 0.1662, 0.5444], ["Ga", 0.8343, 0.5001, 0.5438], ["Ga", 0.0009, 0.8333, 0.5439], ["Ga", 0.9998, 0.3325, 0.5445], ["N", 0.0, 0.5, 0.5303], ["N", 0.1667, 0.8333, 0.5303], ["N", 0.0, 0.0, 0.5303], ["N", 0.1667, 0.3333, 0.5303], ["N", 0.3333, 0.6667, 0.5303], ["N", 0.3333, 0.1667, 0.5303], ["N", 0.5, 0.5, 0.5303], ["N", 0.6667, 0.8333, 0.5303], ["N", 0.5, 0.0, 0.5303], ["N", 0.6667, 0.3333, 0.5303], ["N", 0.8333, 0.6667, 0.5303], ["N", 0.8333, 0.1667, 0.5303], ["Ga", 0.0, 0.5, 0.4885], ["Ga", 0.1667, 0.8333, 0.4885], ["Ga", 0.0, 0.0, 0.4885], ["Ga", 0.1667, 0.3333, 0.4885], ["Ga", 0.3333, 0.6667, 0.4885], ["Ga", 0.3333, 0.1667, 0.4885], ["Ga", 0.5, 0.5, 0.4885], ["Ga", 0.6667, 0.8333, 0.4885], ["Ga", 0.5, 0.0, 0.4885], ["Ga", 0.6667, 0.3333, 0.4885], ["Ga", 0.8333, 0.6667, 0.4885], ["Ga", 0.8333, 0.1667, 0.4885], ["N", 0.1667, 0.6667, 0.4748], ["N", 0.3333, 1.0, 0.4748], ["N", 0.1667, 0.1667, 0.4748], ["N", 0.3333, 0.5, 0.4748], ["N", 0.5, 0.8333, 0.4748], ["N", 0.5, 0.3333, 0.4748], ["N", 0.6667, 0.6667, 0.4748], ["N", 0.8333, 1.0, 0.4748], ["N", 0.6667, 0.1667, 0.4748], ["N", 0.8333, 0.5, 0.4748], ["N", 0.0, 0.8333, 0.4748], ["N", 1.0, 0.3333, 0.4748], ["Ga", 0.1667, 0.6667, 0.433], ["Ga", 0.3333, 1.0, 0.433], ["Ga", 0.1667, 0.1667, 0.433], ["Ga", 0.3333, 0.5, 0.433], ["Ga", 0.5, 0.8333, 0.433], ["Ga", 0.5, 0.3333, 0.433], ["Ga", 0.6667, 0.6667, 0.433], ["Ga", 0.8333, 1.0, 0.433], ["Ga", 0.6667, 0.1667, 0.433], ["Ga", 0.8333, 0.5, 0.433], ["Ga", 0.0, 0.8333, 0.433], ["Ga", 1.0, 0.3333, 0.433], ["N", 0.0, 0.5, 0.4193], ["N", 0.1667, 0.8333, 0.4193], ["N", 0.0, 0.0, 0.4193], ["N", 0.1667, 0.3333, 0.4193], ["N", 0.3333, 0.6667, 0.4193], ["N", 0.3333, 0.1667, 0.4193], ["N", 0.5, 0.5, 0.4193], ["N", 0.6667, 0.8333, 0.4193], ["N", 0.5, 0.0, 0.4193], ["N", 0.6667, 0.3333, 0.4193], ["N", 0.8333, 0.6667, 0.4193], ["N", 0.8333, 0.1667, 0.4193], ["Ga", 0.0, 0.5, 0.3775], ["Ga", 0.1667, 0.8333, 0.3775], ["Ga", 0.0, 0.0, 0.3775], ["Ga", 0.1667, 0.3333, 0.3775], ["Ga", 0.3333, 0.6667, 0.3775], ["Ga", 0.3333, 0.1667, 0.3775], ["Ga", 0.5, 0.5, 0.3775], ["Ga", 0.6667, 0.8333, 0.3775], ["Ga", 0.5, 0.0, 0.3775], ["Ga", 0.6667, 0.3333, 0.3775], ["Ga", 0.8333, 0.6667, 0.3775], ["Ga", 0.8333, 0.1667, 0.3775], ["N", 0.1667, 0.6667, 0.3638], ["N", 0.3333, 1.0, 0.3638], ["N", 0.1667, 0.1667, 0.3638], ["N", 0.3333, 0.5, 0.3638], ["N", 0.5, 0.8333, 0.3638], ["N", 0.5, 0.3333, 0.3638], ["N", 0.6667, 0.6667, 0.3638], ["N", 0.8333, 1.0, 0.3638], ["N", 0.6667, 0.1667, 0.3638], ["N", 0.8333, 0.5, 0.3638], ["N", 0.0, 0.8333, 0.3638], ["N", 1.0, 0.3333, 0.3638], ["H", 0.3333, 1.0, 0.342], ["H", 0.1667, 0.1667, 0.342], ["H", 0.3333, 0.5, 0.342], ["H", 0.5, 0.8333, 0.342], ["H", 0.6667, 0.6667, 0.342], ["H", 0.6667, 0.1667, 0.342], ["H", 0.8333, 0.5, 0.342], ["H", 0.0, 0.8333, 0.342], ["H", 1.0, 0.3333, 0.342], ["Ga", 0.998, 0.5038, 0.001], ["Ga", 0.1677, 0.8342, 0.002], ["Ga", 0.9983, 0.0, 0.9999], ["Ga", 0.166, 0.3365, 0.0011], ["Ga", 0.3302, 0.6675, 0.9989], ["Ga", 0.3286, 0.1701, 0.0007], ["Ga", 0.496, 0.5025, 0.9992], ["Ga", 0.6664, 0.8355, 0.9996], ["Ga", 0.5003, 0.0025, 0.0015], ["Ga", 0.6559, 0.3306, 0.9957], ["Ga", 0.8291, 0.6665, 0.0002], ["Ga", 0.8335, 0.1695, 0.0014], ["N", 0.168, 0.6683, 0.0151], ["N", 0.3342, 0.0039, 0.0139], ["N", 0.1604, 0.1674, 0.0143], ["N", 0.3302, 0.5027, 0.0137], ["N", 0.4988, 0.8334, 0.0132], ["N", 0.4972, 0.3367, 0.0134], ["N", 0.6649, 0.6691, 0.0132], ["N", 0.8324, 0.0011, 0.0141], ["N", 0.6663, 0.1706, 0.013], ["N", 0.8236, 0.4967, 0.0127], ["N", 0.9985, 0.8339, 0.0135], ["N", 0.9991, 0.336, 0.0139], ["Ga", 0.1675, 0.6665, 0.0559], ["Ga", 0.3337, 0.0007, 0.0556], ["Ga", 0.1657, 0.1666, 0.0557], ["Ga", 0.3332, 0.5007, 0.0553], ["Ga", 0.4997, 0.8326, 0.0551], ["Ga", 0.5007, 0.3343, 0.0548], ["Ga", 0.6663, 0.6668, 0.0551], ["Ga", 0.8333, 0.9998, 0.0555], ["Ga", 0.6668, 0.1682, 0.0551], ["Ga", 0.8308, 0.4987, 0.0546], ["Ga", 0.9995, 0.8334, 0.0554], ["Ga", 0.0002, 0.3338, 0.0556], ["N", 0.0, 0.5, 0.0692], ["N", 0.1667, 0.8333, 0.0692], ["N", 0.0, 0.0, 0.0692], ["N", 0.1667, 0.3333, 0.0692], ["N", 0.3333, 0.6667, 0.0692], ["N", 0.3333, 0.1667, 0.0692], ["N", 0.5, 0.5, 0.0692], ["N", 0.6667, 0.8333, 0.0692], ["N", 0.5, 0.0, 0.0692], ["N", 0.6667, 0.3333, 0.0692], ["N", 0.8333, 0.6667, 0.0692], ["N", 0.8333, 0.1667, 0.0692], ["Ga", 0.0, 0.5, 0.111], ["Ga", 0.1667, 0.8333, 0.111], ["Ga", 0.0, 0.0, 0.111], ["Ga", 0.1667, 0.3333, 0.111], ["Ga", 0.3333, 0.6667, 0.111], ["Ga", 0.3333, 0.1667, 0.111], ["Ga", 0.5, 0.5, 0.111], ["Ga", 0.6667, 0.8333, 0.111], ["Ga", 0.5, 0.0, 0.111], ["Ga", 0.6667, 0.3333, 0.111], ["Ga", 0.8333, 0.6667, 0.111], ["Ga", 0.8333, 0.1667, 0.111], ["N", 0.1667, 0.6667, 0.1247], ["N", 0.3333, 1.0, 0.1247], ["N", 0.1667, 0.1667, 0.1247], ["N", 0.3333, 0.5, 0.1247], ["N", 0.5, 0.8333, 0.1247], ["N", 0.5, 0.3333, 0.1247], ["N", 0.6667, 0.6667, 0.1247], ["N", 0.8333, 1.0, 0.1247], ["N", 0.6667, 0.1667, 0.1247], ["N", 0.8333, 0.5, 0.1247], ["N", 0.0, 0.8333, 0.1247], ["N", 1.0, 0.3333, 0.1247], ["Ga", 0.1667, 0.6667, 0.1665], ["Ga", 0.3333, 1.0, 0.1665], ["Ga", 0.1667, 0.1667, 0.1665], ["Ga", 0.3333, 0.5, 0.1665], ["Ga", 0.5, 0.8333, 0.1665], ["Ga", 0.5, 0.3333, 0.1665], ["Ga", 0.6667, 0.6667, 0.1665], ["Ga", 0.8333, 1.0, 0.1665], ["Ga", 0.6667, 0.1667, 0.1665], ["Ga", 0.8333, 0.5, 0.1665], ["Ga", 0.0, 0.8333, 0.1665], ["Ga", 1.0, 0.3333, 0.1665], ["N", 0.0, 0.5, 0.1801], ["N", 0.1667, 0.8333, 0.1801], ["N", 0.0, 0.0, 0.1801], ["N", 0.1667, 0.3333, 0.1801], ["N", 0.3333, 0.6667, 0.1801], ["N", 0.3333, 0.1667, 0.1801], ["N", 0.5, 0.5, 0.1801], ["N", 0.6667, 0.8333, 0.1801], ["N", 0.5, 0.0, 0.1801], ["N", 0.6667, 0.3333, 0.1801], ["N", 0.8333, 0.6667, 0.1801], ["N", 0.8333, 0.1667, 0.1801], ["Ga", 0.0, 0.5, 0.222], ["Ga", 0.1667, 0.8333, 0.222], ["Ga", 0.0, 0.0, 0.222], ["Ga", 0.1667, 0.3333, 0.222], ["Ga", 0.3333, 0.6667, 0.222], ["Ga", 0.3333, 0.1667, 0.222], ["Ga", 0.5, 0.5, 0.222], ["Ga", 0.6667, 0.8333, 0.222], ["Ga", 0.5, 0.0, 0.222], ["Ga", 0.6667, 0.3333, 0.222], ["Ga", 0.8333, 0.6667, 0.222], ["Ga", 0.8333, 0.1667, 0.222], ["N", 0.1667, 0.6667, 0.2356], ["N", 0.3333, 1.0, 0.2356], ["N", 0.1667, 0.1667, 0.2356], ["N", 0.3333, 0.5, 0.2356], ["N", 0.5, 0.8333, 0.2356], ["N", 0.5, 0.3333, 0.2356], ["N", 0.6667, 0.6667, 0.2356], ["N", 0.8333, 1.0, 0.2356], ["N", 0.6667, 0.1667, 0.2356], ["N", 0.8333, 0.5, 0.2356], ["N", 0.0, 0.8333, 0.2356], ["N", 1.0, 0.3333, 0.2356], ["H", 0.3333, 1.0, 0.2574], ["H", 0.1667, 0.1667, 0.2574], ["H", 0.3333, 0.5, 0.2574], ["H", 0.5, 0.8333, 0.2574], ["H", 0.6667, 0.6667, 0.2574], ["H", 0.6667, 0.1667, 0.2574], ["H", 0.8333, 0.5, 0.2574], ["H", 0.0, 0.8333, 0.2574], ["H", 1.0, 0.3333, 0.2574], ["O", 0.6688, 0.4689, 0.6858], ["O", 0.8595, 0.107, 0.786], ["Sn", 0.0881, 0.5395, 0.8869], ["Sn", 0.5229, 0.6752, 0.7743], ["O", 0.9877, 0.0005, 0.9595], ["O", 0.4911, 0.9963, 0.6375], ["O", 0.1637, 0.3431, 0.96], ["O", 0.4349, 0.2933, 0.8436], ["O", 0.9854, 0.6677, 0.6873], ["Sn", 0.7276, 0.9823, 0.8181], ["O", 0.3341, 0.8953, 0.701], ["O", 0.641, 0.8728, 0.7534], ["O", 0.8909, 0.3482, 0.8696], ["O", 0.342, 0.2714, 0.6908], ["O", 0.509, 0.8692, 0.9131], ["Sn", 0.6733, 0.0144, 0.9377], ["O", 0.9261, 0.5086, 0.9124], ["O", 0.6546, 0.5954, 0.774], ["Sn", 0.364, 0.906, 0.8249], ["O", 0.9872, 0.8139, 0.9137], ["Sn", 0.3397, 0.8435, 0.9373], ["O", 0.3486, 0.6746, 0.6387], ["Sn", 0.1641, 0.8918, 0.885], ["O", 0.1599, 0.1713, 0.7957], ["O", 0.7128, 0.4978, 0.8777], ["O", 0.4785, 0.5611, 0.698], ["Sn", 0.8158, 0.9923, 0.6679], ["O", 0.0423, 0.2643, 0.9029], ["O", 0.2667, 0.5446, 0.9015], ["O", 0.8467, 0.1535, 0.6413], ["O", 0.6692, 0.785, 0.808], ["O", 0.5386, 0.2505, 0.8979], ["O", 0.3407, 0.9587, 0.8631], ["Sn", 0.5036, 0.6569, 0.6611], ["O", 0.4871, 0.5695, 0.864], ["Sn", 0.9826, 0.4143, 0.7536], ["O", 0.1741, 0.8245, 0.6402], ["Sn", 0.6878, 0.2586, 0.7183], ["Sn", 0.0027, 0.6714, 0.9407], ["O", 0.1833, 0.4775, 0.6883], ["Sn", 0.3338, 0.494, 0.9365], ["O", 0.0656, 0.6932, 0.8627], ["Sn", 0.8391, 0.5017, 0.6625], ["O", 0.0302, 0.0024, 0.6374], ["O", 0.8385, 0.2241, 0.7375], ["O", 0.0013, 0.5216, 0.9633], ["Sn", 0.3279, 0.5429, 0.839], ["O", 0.8753, 0.6696, 0.6374], ["Sn", 0.8272, 0.7184, 0.7955], ["O", 0.6661, 0.8268, 0.6399], ["O", 0.2582, 0.0261, 0.748], ["O", 0.6887, 0.8595, 0.9599], ["Sn", 0.0478, 0.6068, 0.8226], ["O", 0.9578, 0.9104, 0.807], ["O", 0.7048, 0.9556, 0.8625], ["Sn", 0.5087, 0.4072, 0.8778], ["Sn", 0.0095, 0.1726, 0.9402], ["Sn", 0.5084, 0.8846, 0.7224], ["O", 0.0057, 0.1636, 0.6842], ["Sn", 0.107, 0.9861, 0.7748], ["O", 0.175, 0.7277, 0.9114], ["Sn", 0.0137, 0.3385, 0.6667], ["O", 0.3163, 0.002, 0.9192], ["O", 0.8477, 0.3493, 0.6863], ["O", 0.7295, 0.1651, 0.9072], ["O", 0.3842, 0.3582, 0.9135], ["O", 0.4886, 0.5232, 0.9609], ["Sn", 0.3627, 0.0949, 0.7136], ["Sn", 0.8216, 0.824, 0.9325], ["Sn", 0.3506, 0.8472, 0.6607], ["O", 0.9102, 0.1422, 0.8379], ["O", 0.5385, 0.0696, 0.7344], ["Sn", 0.244, 0.1511, 0.8346], ["O", 0.3336, 0.6707, 0.9584], ["O", 0.7242, 0.0014, 0.7044], ["O", 0.1725, 0.0031, 0.6845], ["O", 0.4855, 0.8024, 0.6829], ["O", 0.6732, 0.3633, 0.6365], ["Sn", 0.0144, 0.8371, 0.6641], ["O", 0.131, 0.0397, 0.8682], ["O", 0.5372, 0.3028, 0.7325], ["O", 0.429, 0.4859, 0.749], ["O", 0.8572, 0.8504, 0.6807], ["O", 0.3887, 0.699, 0.7423], ["O", 0.6134, 0.2974, 0.9571], ["O", 0.0926, 0.6042, 0.7379], ["O", 0.294, 0.1727, 0.9632], ["Sn", 0.8689, 0.152, 0.8791], ["O", 0.3608, 0.5681, 0.7985], ["Sn", 0.1754, 0.1672, 0.6643], ["O", 0.9908, 0.7697, 0.7662], ["Sn", 0.2895, 0.5038, 0.7241], ["O", 0.1536, 0.3143, 0.6395], ["O", 0.2018, 0.3276, 0.8376], ["Sn", 0.5973, 0.5049, 0.7278], ["O", 0.9919, 0.0123, 0.7435], ["O", 0.8414, 0.1645, 0.9612], ["O", 0.4124, 0.7497, 0.8511], ["O", 0.7795, 0.6738, 0.7244], ["O", 0.3406, 0.1962, 0.6369], ["Sn", 0.5553, 0.7741, 0.8804], ["Sn", 0.5066, 0.3248, 0.6626], ["O", 0.5289, 0.1763, 0.6846], ["Sn", 0.4321, 0.209, 0.9343], ["O", 0.8406, 0.6864, 0.9598], ["Sn", 0.7487, 0.3564, 0.8955], ["O", 0.9845, 0.4711, 0.6394], ["O", 0.8166, 0.4439, 0.7416], ["O", 0.2235, 0.7388, 0.8044], ["O", 0.6599, 0.7171, 0.9065], ["O", 0.5064, 0.9936, 0.9611], ["O", 0.8418, 0.0086, 0.9151], ["O", 0.0026, 0.4146, 0.7969], ["O", 0.1356, 0.5145, 0.8466], ["O", 0.1325, 0.3668, 0.7492], ["Sn", 0.9456, 0.6545, 0.7307], ["O", 0.1759, 0.8214, 0.9631], ["Sn", 0.0471, 0.2603, 0.8067], ["Sn", 0.8345, 0.0398, 0.7437], ["O", 0.5563, 0.9912, 0.8101], ["O", 0.8639, 0.5764, 0.8129], ["O", 0.5017, 0.4975, 0.6392], ["O", 0.2614, 0.0109, 0.8091]]}, "definitions": "The barrier for holes is the channel's valence edge less the insulator's, and that for electrons is the insulator's conduction edge less the channel's. By our own rule, the glass's valence edge passes over one filled level for every 20 anions, which in oxides usually puts it 0.2 to 0.7 eV under the highest, and with nitrogen can put it further. Its conduction edge passes over up to as many empty levels that are spread over fewer than ten atoms.", "run_times": ["r²SCAN and HSE06 on the channel's crystal (4 atoms): 11 s on 16 vCPUs (Intel Xeon).", "melt, quench and vibrations of the glass with PET-MAD, 6 runs (111 atoms): 838 to 2,584 s each on 4 vCPUs (AMD EPYC, Intel Xeon).", "r²SCAN relaxation of the glass in the DFT code, 6 runs (111 atoms): 96 to 337 s each on 16 vCPUs (AMD EPYC).", "levels of the glass in the DFT code, once with HSE06 and twice with dielectric-dependent PBE0, 6 runs (111 atoms): 281 to 1,157 s each on 16 vCPUs (AMD EPYC, Intel Xeon).", "melt and quench of the insulator on the channel with PET-MAD, 10 runs (291 atoms): 908 to 3,306 s each on 16 vCPUs (AMD EPYC, Intel Xeon).", "r²SCAN relaxation of the stack in the DFT code, 10 runs (381 atoms): 415 to 918 s each on 16 vCPUs (AMD EPYC, Intel Xeon)."]}